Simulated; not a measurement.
{"formula": "Li3Co4O8", "space_group": "R-3m", "property": "altermagnetism and spin splitting", "method": {"name": "r²SCAN+U (U = 2.3 eV on Co)", "program": "dft", "known_error": "Its classing of a given order agreed with a second analysis for all 137 antiferromagnets in our tests, so it is as sure as the calculated order and structure."}, "notes": ["The remaining notes are on the crystal's structure and ground state.", "In our tests on oxides, the gap in r²SCAN with a U missed measured ones by 0.5 eV on average, and was about as often too wide as too narrow.", "r²SCAN+U can choose the wrong magnetic order, or give one to a crystal that really has none."], "values": {"is_altermagnet": false, "largest_spin_moment_within_a_sphere_μB": 1.0}, "structure": {"cell": {"a": 5.602, "c": 14.161}, "sites": [["Li", "9d", 0.5, 0, 0.5], ["Co", "3a", 0, 0, 0], ["Co", "9e", 0.5, 0, 0], ["O", "6c", 0, 0, 0.2605], ["O", "18h", 0.1629, 0.8371, 0.0702]], "relaxed_in": "r²SCAN+U (U = 2.3 eV on Co)", "starting_structure": "a calculated one from the Alexandria database"}, "ground_state": {"method": "r²SCAN+U", "program": "dft", "energy_above_hull_meV_per_atom": 18, "magnetic_order": "antiferromagnetic"}, "notes_on_the_results": {"notes": ["In the calculated order, spins are parallel out to 5.60 Å, and opposed in all of the Co1–Co1 pairs at 5.72 Å and in all at 8.01 Å. An element's sites are numbered as they come in the structure. The real crystal's pattern can be another.", "It isn't an altermagnet, since a translation takes one spin's atoms to the other's, which makes the two spins' bands the same at every k-point. None of the orders that were searched is one."]}}